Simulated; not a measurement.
{"formula": "SrBi2HfO6", "space_group": "R3", "property": "large polarons", "method": {"name": "r²SCAN, by Fröhlich's model and Feynman's solution of it, from the band masses, the Born charges and the vibrations at Γ", "program": "dft", "known_error": "In our tests on six simple semiconductors and halides, the electrons' coupling lay within 20% of the value that follows from measurements in five (listed by Devreese, arXiv:cond-mat/0004497) and was half of it in CuCl (whose measured phonon we took from memory), and holes, edges of d or f bands and compounds of Pb, Bi or Po weren't tested."}, "notes": ["Spin–orbit coupling is left out. Where an edge is made of the levels of Bi or Hf, other than s levels, it can change that carrier's mass severalfold, and the other values change with the mass.", "Masses are in electron masses, at the polar phonons' energy from each band edge, and α is the Fröhlich coupling. The model leaves out short-range forces, which can trap a carrier whatever its α.", "Here k is in the reciprocal vectors of the cell that is given.", "The remaining notes are on the crystal's structure and ground state.", "With spin–orbit coupling a gap in r²SCAN is usually too narrow, so it needn't be nearer the real one than the gap without."], "caution": "Some of these results are doubtful; see the notes after them.", "values": {"electron_frohlich_coupling": 2.95, "electron_polaron_binding_meV": 168, "electron_polaron_mass_m_e": 2.0, "hole_frohlich_coupling": 6.38, "hole_polaron_binding_meV": null, "hole_polaron_mass_m_e": null, "mean_longitudinal_polar_phonon_meV": 55}, "structure": {"cell": {"a": 6.015, "c": 15.066}, "sites": [["Bi", "3a", 0, 0, 0], ["Bi", "3a", 0, 0, 0.4995], ["Sr", "3a", 0, 0, 0.7211], ["Hf", "3a", 0, 0, 0.2084], ["O", "9b", 0.0742, 0.4116, 0.7722], ["O", "9b", 0.0733, 0.7348, 0.2654]], "relaxed_in": "r²SCAN", "starting_structure": "a guess, made by putting other elements into a known structure and scaling its cell"}, "ground_state": {"method": "r²SCAN", "program": "dft", "energy_above_hull_meV_per_atom": 103, "magnetic_order": "none"}, "notes_on_the_results": {"notes": ["ε∞ is 5.02 and ε₀ is 34.3, and 1/ε∞ − 1/ε₀, as a mean over directions, is 0.170. The longitudinal polar modes that screen most lie between 26 and 72 meV.", "Electrons, at the zone-boundary point k = (0, 0.5, 1): the conductivity mass is 0.98, and α uses ⟨√m⟩² = 1.1. Summed over the polar modes, α is 2.95, and with a mean phonon of 55 meV the length √(ħ/2mω) is 7.8 Å. The polaron is bound by 168 meV, and its mass is 2.0. With the band's anisotropy, the coupling adds to the polaron's mass, to first order, as α = 3.41 would in a round band. By direction and band, the masses run from about 0.67 to 3.2 or more, so one mass stands for them only roughly.", "Holes, at a point near k = (0.65, −0.41, 0.61): the conductivity mass is 5.5, and α uses ⟨√m⟩² = 5.4. Summed over the polar modes, α is 6.38, and with a mean phonon of 55 meV the length √(ħ/2mω) is 3.6 Å. The polaron is bound by 396 meV, and its mass is 70. With the band's anisotropy, the coupling adds to the polaron's mass, to first order, as α = 7.59 would in a round band. By direction and band, the masses run from about 2.4 to 19 or more, so one mass stands for them only roughly. The polaron's binding and mass count as no value, since so strongly coupled a carrier may well trap itself and hop, which a large polaron's model doesn't describe. Another valley at Γ, 0.08 eV further from the gap, is left out.", "Each band within 0.12 eV of an edge is calculated out to 0.4 Å⁻¹ from it, and interpolated smoothly between the calculated directions. The conductivity mass is from the carriers' mean squared speed in those bands, by Boltzmann's weights. Their kT is set to two fifths of the phonons' energy, so that a parabolic band's current would be carried at that energy.", "For the coupling and the range of masses, a band is taken as a parabola in each direction, which understates α and the polaron's mass where it flattens further out. Where it doesn't reach the phonons' energy, the parabola is fitted where it comes nearest to that, and is rough. In the coupling, a split-off band counts by its Boltzmann factor at 300 K, or is left out if it's over 0.04 eV away and flat in some direction. A polaron's mass is the conductivity mass times the factor that Feynman's whole solution gives for the ellipsoid that best fits its band.", "In this method a strain lowers the structure's energy, so it is mechanically unstable, and these values are for it undistorted.", "The remaining notes are on the crystal's structure and ground state.", "The crystal's relaxation moved far from the starting structure.", "Without spin–orbit coupling, a wide gap in r²SCAN of an oxide of Bi is typically within about 10% of the measured edge of absorption."]}, "run_times": {"this_property": ["r²SCAN DFPT Γ-point phonons, permittivity and Born charges with their ground state (10 atoms, 4×4×4 k-mesh, further k-points of its own for the field's response): 13 s on 16 vCPUs (AMD EPYC).", "r²SCAN single point with band energies, 2 runs (10 atoms, 4×4×4 k-mesh): 7 s (bands at 189 k-points) and 9 s (bands at 393 k-points) on 16 vCPUs (AMD EPYC).", "r²SCAN single point with band energies, 4 runs (10 atoms, 4×4×4 k-mesh): from 9 s (bands at 1 k-point) to 21 s (bands at 13 k-points) on 4 vCPUs (Intel Xeon), summing to 57 s.", "Together these used 12 vCPU-minutes."]}}